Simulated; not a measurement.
{"formula": "La3Ru3Al", "space_group": "Cmcm", "property": "orbital make-up of the electronic states", "method": {"name": "r²SCAN, with Löwdin's projections of the states", "program": "our DFT code", "known_error": "In our tests on 61 crystals, our DFT code and VASP agreed within 0.05 eV on a centre and 1 point on a share nine times in ten, but another choice of orbitals often changes a share by 10 to 60% of itself, and typically moves a centre by 0.1 eV, or by 0.3 for an early metal's d and 0.7 for a metal's p."}, "notes": ["Our DFT code projects the states on free atoms' orbitals, made orthogonal by Löwdin's method, and our own script averages over energy, so counts and shares are approximate.", "A shell's centre is the mean energy of the middle 80% of its filled states, over all its element's atoms, and its marks are the means around their 10% and 90% points. Its count includes its share of the bonds, so a formally empty shell has one too.", "Energies are from the Fermi level, and states are counted down to −12 eV, or −17 for La 5d and Al 3p. A shell may have gaps between its marks, so its centre is a mean and needn't be a level. Weight in a distant band can pull a mark far out, and the centre too.", "Densities of states are of both spins, and are converged to about 5%, except beside narrow peaks and in dips. Those at the Fermi level are averaged over about 0.1 eV, so beside a steep edge they take in its tail.", "The rest of the states lies in shells that aren't named, such as most elements' outer s, or in no orbital, as between the atoms. Most metals' empty p shells aren't projected on, so their neighbours' counts and shares take in part of that weight.", "The d shell of La is wide enough to take in part of the neighbours' states, so its weight in the filled states and at the Fermi level can be too high.", "The f shell of La is empty in the free atom, so its count is mixed in from other states, and its weight in the filled states and at the Fermi level depends much on the projection."], "structure": {"cell": {"a": 4.109, "b": 11.267, "c": 13.591}, "sites": [["La", "4c", 0, 0.0256, 0.25], ["La", "8f", 0, 0.2986, 0.107], ["Ru", "4c", 0, 0.7315, 0.25], ["Ru", "8f", 0, 0.4124, 0.5845], ["Al", "4a", 0, 0, 0]], "relaxed_in": "r²SCAN", "starting_structure": "a calculated one from the Alexandria database"}, "values": {"filled_shells": {"La 5d": {"electrons_per_atom": 2.1, "centre_eV": -2.13, "lower_mark_eV": -4.1, "upper_mark_eV": -0.6}, "La 4f": {"electrons_per_atom": 0.2, "centre_eV": -1.53, "lower_mark_eV": -2.9, "upper_mark_eV": -0.4}, "Ru 4d": {"electrons_per_atom": 7.5, "centre_eV": -1.86, "lower_mark_eV": -3.1, "upper_mark_eV": -0.6}, "Al 3p": {"electrons_per_atom": 1.9, "centre_eV": -2.56, "lower_mark_eV": -4.9, "upper_mark_eV": -0.9}}, "states_at_the_fermi_level_per_eV_per_atom": 0.6, "mean_states_per_eV_per_atom_in_ranges_from_the_fermi_level": {"−1.5 to 0 eV": 1.15, "−0.3 to 0 eV": 0.54, "0 to 0.3 eV": 0.74, "0 to 1.5 eV": 0.86}, "shares_at_the_fermi_level_percent": {"Ru 4d": 42, "La 5d": 32, "Al 3p": 8, "La 4f": 4, "the rest": 14}, "states_at_the_fermi_level_per_eV_per_atom_of_its_element": {"La 5d": 0.45, "La 4f": 0.049, "Ru 4d": 0.59, "Al 3p": 0.33}}, "ground_state": {"method": "r²SCAN", "program": "our DFT code", "energy_above_hull_meV_per_atom": 72, "magnetic_order": "none"}, "notes_on_the_results": {"notes": ["Within 1.5 eV of the Fermi level the density of states, per eV and atom and averaged over about 0.1 eV, is highest (1.69) at −1.30 eV. Within 1.5 eV of the Fermi level it is lowest (0.46) at −0.30 eV."]}, "run_times": {"this_property": ["Our DFT code, r²SCAN single point with density of states (14 atoms, 243 k-points, 1,445-point k-mesh for the density of states): 66 s on 16 vCPUs (AMD EPYC)."]}}